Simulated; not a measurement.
{"formula": "NiFeO3", "space_group": "R3", "property": "dielectric response", "method": {"name": "r²SCAN+U (U = 2.4 eV on Ni and 2.5 eV on Fe) finite displacements for the vibrations and the Born charges, by forces and Berry phases, and HSE06 perturbation theory for the electronic permittivity, at 0 K, in its magnetic order", "program": "dft", "known_error": "In our tests of this method on magnetic insulators in which HSE06 gave a value, most of them with a U, the electronic permittivity was typically 5% from the measured one (12 crystals, whose mean errors reached 10%), and the static one typically 7% (15, many measured at room temperature, whose mean errors reached 21%)."}, "notes": ["Perturbation theory here doesn't take r²SCAN with spin, so the electronic permittivity is HSE06's, on the same structure.", "The indices and the reflectance, at normal incidence, hold well below the gap and above the vibrations, and the polarisability is by Clausius and Mossotti's relation. A single permittivity is a mean over directions, and the single index and the reflectance follow from the mean electronic permittivity. The principal indices are listed lowest first, and the birefringence is their spread.", "Tensors have x along a and y in the plane of a and b, and a Born tensor is that of the atom at its site's listed position, with a row for each direction of the field. An element's sites are numbered in the structure's order.", "The listed frequencies are harmonic, at Γ and transverse, with each degenerate set given once. Stability away from Γ wasn't calculated.", "The static permittivity is for a cell that keeps its shape, so it leaves out any part from a piezoelectric strain.", "The remaining notes are on the crystal's structure and ground state.", "In our tests on oxides, the gap in r²SCAN with a U missed measured ones by 0.5 eV on average, and was about as often too wide as too narrow.", "r²SCAN+U can choose the wrong magnetic order, or give one to a crystal that really has none."], "caution": "Some of these results are doubtful; see the notes after them.", "values": {"static_permittivity": 16.5, "electronic_permittivity": 9.72, "ionic_permittivity": 6.75, "refractive_index": 3.12, "principal_refractive_indices": [3.019, 3.165, 3.165], "birefringence": 0.146, "reflectance_below_the_gap": 0.264, "electronic_polarisability_Å3_per_formula_unit": 8.6, "static_permittivity_tensor": [[17.2, 0, 0], [0, 17.2, 0], [0, 0, 15.1]], "electronic_permittivity_tensor": [[10.0, 0, 0], [0, 10.0, 0], [0, 0, 9.12]], "born_charges_e": [{"site": "Ni1", "mean": 1.84, "tensor": [[1.44, 0.19, 0], [-0.19, 1.44, 0], [0, 0, 2.63]]}, {"site": "Ni2", "mean": 2.1, "tensor": [[1.82, 0.74, 0], [-0.74, 1.82, 0], [0, 0, 2.66]]}, {"site": "Fe1", "mean": 3.93, "tensor": [[4.97, 0.01, 0], [-0.01, 4.97, 0], [0, 0, 1.86]]}, {"site": "Fe2", "mean": 3.55, "tensor": [[3.53, -0.38, 0], [0.38, 3.53, 0], [0, 0, 3.58]]}, {"site": "O1", "mean": -1.84, "tensor": [[-1.41, 0.15, -0.58], [0.07, -2.38, -0.01], [-0.62, -0.18, -1.73]]}, {"site": "O2", "mean": -1.97, "tensor": [[-2.63, -0.67, 1.19], [-0.22, -1.41, -0.13], [1.12, 0.14, -1.85]]}], "infrared_active_frequencies_cm-1": [183, 232, 233, 239, 293, 296, 325, 347, 363, 416, 429, 467, 474, 517, 523, 539, 611, 615], "permittivity_that_each_adds": [0.03, 0.08, 0.01, 0.2, 0.69, 0.96, 0.8, 0.04, 0.22, 0.02, 0.1, 0.01, 1.46, 1.2, 0.88, 0.03, 0.0, 0.01], "other_optical_frequencies_cm-1": [], "highest_polar_longitudinal_frequency_cm-1": 618}, "structure": {"cell": {"a": 4.979, "c": 13.539}, "sites": [["Ni", "3a", 0, 0, 0], ["Ni", "3a", 0, 0, 0.2924], ["Fe", "3a", 0, 0, 0.5001], ["Fe", "3a", 0, 0, 0.7983], ["O", "9b", -0.002, 0.7036, 0.893], ["O", "9b", 0.0065, 0.367, 0.0662]], "relaxed_in": "r²SCAN+U (U = 2.4 eV on Ni and 2.5 eV on Fe)", "starting_structure": "a calculated one from the Materials Project"}, "ground_state": {"method": "r²SCAN+U", "program": "dft", "energy_above_hull_meV_per_atom": 93, "magnetic_order": "ferrimagnetic", "kind_of_order_is_decided_in_this_method": false}, "notes_on_the_results": {"notes": ["Of the 6.75 that the ions add to the mean permittivity, 1.46 comes from the vibration at 474 cm⁻¹ (kinetic energy 88% O), 1.20 from that at 517 cm⁻¹ (85% O and 14% Fe) and 0.96 from that at 296 cm⁻¹ (58% Ni and 33% O). The lowest vibration that adds 0.1 or more is at 239 cm⁻¹ (75% Ni and 22% Fe), and adds 0.20. The polar vibrations' mean frequency, weighted by what each adds and taken over inverse squares, is 371 cm⁻¹.", "The lowest optical vibration's kinetic energy is 56% Ni and 40% Fe, and the highest one's 93% O.", "Where the gap without exact exchange is narrow or closed, as it is here, HSE06's electronic permittivity can be far off.", "Whether it has a gap depends on its magnetic state, since it is a metal in at least one other that was tried.", "For comparison, the crystal was relaxed again and calculated wholly in PBEsol, with a U of 3.5 eV on Fe and 6.2 eV on Ni. Its volume there is 0.3% smaller. Its gap on the k-mesh is then 0.73 eV. That gives a mean electronic permittivity of 12.22 and a static one of 20.3, with the lowest vibration at 179 cm⁻¹. That relaxation, and any run in PBEsol with phonons or Berry phases, count in this record's times, but not in its values.", "The remaining notes are on the crystal's structure and ground state.", "The magnetic order is undecided, since the runs disagree on how the lowest states rank."]}, "run_times": {"this_property": ["r²SCAN+U finite-difference Γ-point phonons with their ground state (10 atoms, 432 k-points, spin-polarised): 6.1 min on 16 vCPUs (AMD EPYC).", "r²SCAN+U single point with Berry-phase polarisation, 21 runs (10 atoms, 8×8×8 k-mesh, spin-polarised): 15 to 48 s each on 16 vCPUs, summing to 11 min.", "HSE06 single point (10 atoms, 98 k-points, spin-polarised): 27 s on 16 vCPUs (AMD EPYC).", "HSE06 DFPT permittivity and Born charges with their ground state (10 atoms, 98 k-points, further k-points of its own for the field's response, spin-polarised): 3.9 min on 16 vCPUs (AMD EPYC).", "PBEsol+U single point, 2 runs (10 atoms, spin-polarised): 11 s (98 k-points) and 27 s (8×8×8 k-mesh) on 4 vCPUs (AMD EPYC).", "PBEsol+U relaxation, 2 runs (10 atoms, spin-polarised): 11 s (432 k-points, 2 steps) and 17 s (6×6×6 k-mesh, 10 steps) on 16 vCPUs (AMD EPYC).", "PBEsol+U single point with band energies (10 atoms, 432 k-points, bands at 249 k-points, spin-polarised): 23 s on 16 vCPUs (AMD EPYC).", "PBEsol+U single point with band energies, 2 runs (10 atoms, 432 k-points, spin-polarised): 28 s (bands at 45 k-points) and 28 s (bands at 15 k-points) on 4 vCPUs (AMD EPYC).", "PBEsol+U DFPT Γ-point phonons, permittivity and Born charges with their ground state (10 atoms, 245 k-points, further k-points of its own for the field's response, spin-polarised): 71 s on 16 vCPUs (AMD EPYC).", "Together these used 6.3 vCPU-hours."]}}